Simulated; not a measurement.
{"film": "amorphous In–Ga oxide (In:Ga = 1:1)", "defect": "one H in an oxygen vacancy", "method": "Plane-wave PAW DFT in VASP 6.6.1, with the potentials In_d, Ga_d_GW, Zn, O and H, at 450 eV, in a periodic amorphous cell of about 72 metal atoms, made self-consistent at the one k-point (¼, ¼, ¼). Each run begins with a rough one in PBEsol, which in a charged cell gives a BRMIX warning, as it starts from neutral atoms. Every run is a single point at a structure that r²SCAN relaxed in our DFT code, in a cell that a learned potential had quenched. A defect's structure is a minimum from a search about one site. It needn't be the lowest there, nor its charge the stable one. The cell has one defect for about 100 O, and a uniform background cancels any charge. Its O are matched to the perfect film's by the least movement, which also names any vacant site, and a distance from the defect is from the nearest of that site and its H. r²SCAN and LAK are meta-GGAs, and HSE06 is a screened hybrid. A shift is a core electron's binding energy, as XPS sees it, less its element's mean in the perfect cell. An initial-state shift has no hole, and is that of the depth of r²SCAN's 1s level, for the metals too. A shift with the hole comes from the cost in total energy of taking an electron from one atom's O 1s, In 3d, Ga 2p or Zn 2p shell and out of the cell, while the valence electrons relax, without spin, and the atoms and the other core electrons are held. That cost less the 1s level's depth is set against its mean over eight O, or two atoms of that metal, drawn at random from the perfect cell, and the difference is added to the initial-state shift. A defect's cell is aligned with the perfect one on the levels of the half of the atoms that lie furthest from the defect. The atoms described are any hydroxyl's O, the nearest metal to any H on metal and, where electrons are trapped, the nearby metal or pair of metals whose spheres gain most s electrons in r²SCAN. Beside an H, those must also match the metals that hold the electrons in our DFT code. If that leaves no O or no metal, the most changed one is added, which is that within 4 Å whose 1s level the defect moves most, up or down. In, Ga and Zn count as bonded to O within 2.65, 2.35 and 2.5 Å, and to H within 2.45, 2.2 and 2.25, and H to O within 1.3.", "film's_making": "The film is modelled by 8 cubic, periodic and stoichiometric cells of 180 atoms, with no surface and no hydrogen of their own. A learned potential cooled each from a melt, at 10 K/ps from 1,900 to 700 K, at no pressure. r²SCAN relaxed the cells to zero pressure, though a cube keeps a shear stress of about 1 GPa, and aged them: it put a vacancy (neutral, and +2) or a proton at each O, or a hydride beside each metal atom, relaxed, undid that and relaxed again, and kept any form that was over 0.04 eV lower with no O–O or metal–metal bond. A wider search can still find lower ones. A sputtered or ALD film isn't made so, and its structure may differ.", "known_errors": "An initial-state shift can have the wrong sign beside a defect: in our first 450 or so defects, r²SCAN's hole added 0.4 to 1.0 eV at a hydroxyl, and took 0.3 to 1.0 eV from a metal with trapped electrons, 0.2 ± 0.1 from a hydride's metal and 0.1 ± 0.2 from an O beside a vacancy. Beside a charged defect that was alone, with no free carriers, the shifts would be roughly 0.2 eV higher for each positive charge and lower for each negative one, which can be 100% of them, and that isn't added. The few drawn atoms leave the zero of the shifts with a hole unsure by about 0.04 eV, or 8% of a shift of 0.5 eV. In five defects' cells, a cutoff of 600 eV or four k-points moved r²SCAN's shifts by at most 0.01 eV, or 2% of their mean size. Between gases, such shifts were within about 5% of those of PySCF with all electrons, though each metal had only two or three gases. No larger cell was tried, and no second code has repeated a film.", "lab_check": "Against hydroxyls' measured O 1s shifts in eight crystalline hydroxides and oxyhydroxides, r²SCAN's were 14% (0.16 eV) off on average, mostly too small, which passes our bar of 25%. LAK's and HSE06's were 12% off. In amorphous InGaZnO₄, ZnGa₂O₄ and ZnAl₂O₄, seven separations of O 1s from a metal's line, less the same in that metal's own oxide, were 92% (0.23 eV) off in r²SCAN, which misses that bar, though the sources themselves scatter by 0.1 to 0.3 eV. The shifts of metal–metal bonds in GaSe and InSe had the right sign and were 33% too small, but are too few for a test. No shift at a vacancy or a hydride was checked.", "series": "XPS shifts: single H atoms in oxygen vacancies in amorphous In–Ga oxide (In:Ga = 1:1)", "cell": {"name": "cell 3, site 88, from a later search", "atoms_with_no_defect": "In36 Ga36 O108", "side_Å": 13.2, "film's_density_g/cm³": 6.02}, "charge": "−1", "hydrogen_is": "H on metal", "metals_about_the_vacant_site_in_the_perfect_film": "In4", "atoms_within_4_Å_of_the_defect_or_described_below,_by_their_numbers_in_this_cell,_xyz_in_Å": "the vacant site: 0.30 1.26 0.12; H 179: 0.00 0.00 0.00; In 30: -1.83 0.36 0.08; In 14: 0.94 -0.06 -1.73; In 8: 0.41 3.17 -0.57; In 2: 1.69 1.75 1.56; O 137: -1.78 2.38 -0.75; O 93: -0.99 0.00 -2.45; O 175: -1.94 -1.17 1.54; O 163: -0.05 2.45 2.67; O 73: 2.72 1.05 -1.40; O 75: 0.60 2.22 -2.64; O 89: 2.11 -1.72 -1.17; O 106: 1.25 -2.23 1.69; O 127: 3.09 0.11 1.21; O 84: -0.97 -3.24 -0.22; In 29: 1.13 -3.33 -0.18; O 172: -2.95 1.54 1.57; O 128: -3.37 -0.38 -1.13; O 149: 0.20 4.82 0.93; O 162: 3.30 3.26 0.93; In 34: -1.69 1.41 3.39; Ga 60: -2.38 -2.84 0.97; Ga 50: -0.45 4.25 2.53; O 178: -0.29 -0.08 3.94; Ga 57: 3.92 -0.22 -0.73", "about_this_form": ["In r²SCAN this form's highest filled level lies over the conduction edge or within 0.3 eV of it, so in a larger cell the band may take its electrons.", "Its H is bonded as at charge +1, and metals nearby trap the two further electrons. Except in Ga-rich films with no In, such forms nearly always lie over their site's form at +1 in HSE06, even with the Fermi level at the conduction edge."], "atoms": [{"line": "O 1s of atom 128", "is": "the most changed O within 4 Å", "neighbours_(and_how_many_O_each_metal_has)": "Ga at 1.84 Å (4 O), In at 2.09 Å (4 O), In at 2.15 Å (6 O)", "from_the_defect_Å": 3.58, "in_the_perfect_film": "Ga at 1.87 Å (4 O), In at 2.22 Å (6 O), In at 2.22 Å (6 O), In at 2.26 Å (6 O)", "moved_from_there_Å": 0.39, "initial-state_shift_in_r²SCAN_eV": 0.08, "of_which_the_change_from_the_perfect_film_eV": -0.35, "shift_with_the_hole_eV": {"r²SCAN": 0.07, "LAK": 0.1, "HSE06": 0.05}}, {"line": "In 3d of atom 30", "is": "the nearest metal to an H on metal", "neighbours": "O at 2.09, 2.12, 2.19 and 2.21 Å; H at 1.86 Å; nearest metal In at 3.33 Å", "from_the_defect_Å": 1.86, "in_the_perfect_film": "O at 2.09, 2.14, 2.22, 2.22, 2.26 and 2.27 Å; nearest metal In at 3.26 Å", "moved_from_there_Å": 0.06, "initial-state_shift_in_r²SCAN_eV": 0.17, "of_which_the_change_from_the_perfect_film_eV": 0.36, "shift_with_the_hole_eV": {"r²SCAN": -0.06, "LAK": -0.08, "HSE06": -0.07}}, {"line": "In 3d of atom 8", "is": "a metal with a share of the trapped electrons", "neighbours": "O at 2.08, 2.23, 2.29 and 2.34 Å; nearest metal In at 2.87 Å", "from_the_defect_Å": 2.04, "in_the_perfect_film": "O at 2.05, 2.15, 2.17, 2.18 and 2.19 Å; nearest metal Ga at 3.01 Å", "moved_from_there_Å": 0.6, "s_electrons_gained_in_r²SCAN": 0.15, "initial-state_shift_in_r²SCAN_eV": -0.17, "of_which_the_change_from_the_perfect_film_eV": -0.12, "shift_with_the_hole_eV": {"r²SCAN": -0.89, "LAK": -0.92, "HSE06": -0.95}}, {"line": "In 3d of atom 2", "is": "a metal with a share of the trapped electrons", "neighbours": "O at 2.17, 2.18, 2.19 and 2.30 Å; nearest metal In at 2.87 Å", "from_the_defect_Å": 2.07, "in_the_perfect_film": "O at 2.10, 2.12, 2.13, 2.14 and 2.29 Å; nearest metal In at 3.38 Å", "moved_from_there_Å": 0.32, "s_electrons_gained_in_r²SCAN": 0.12, "initial-state_shift_in_r²SCAN_eV": 0.13, "of_which_the_change_from_the_perfect_film_eV": 0.08, "shift_with_the_hole_eV": {"r²SCAN": -0.53, "LAK": -0.56, "HSE06": -0.57}}], "other_atoms_within_4_Å": {"columns": "the atom (and its neighbours), its distance from the defect in Å, its initial-state shift in r²SCAN, and the change in that from the perfect film, in eV", "rows": ["In 14 (5 O and 1 H, was 6 O) 1.97 0.02 0.33", "O 137 (In4) 2.52 0.25 0.23", "O 93 (In3) 2.64 -0.46 -0.09", "O 175 (In2Ga) 2.74 -0.48 -0.07", "O 163 (In2Ga) 2.84 -0.41 -0.03", "O 73 (In2Ga, was In2Ga2) 2.87 -0.37 -0.30", "O 75 (In4Ga) 2.93 -0.58 -0.26", "O 89 (In3, was In3Ga) 2.96 0.10 -0.02", "O 106 (In2Ga) 3.06 -0.24 0.05", "O 127 (In3Ga) 3.21 -0.13 0.03", "O 84 (InGa2) 3.39 0.49 0.15", "In 29 (5 O) 3.52 0.26 0.02", "O 172 (In4) 3.56 0.20 -0.03", "O 149 (InGa2) 3.65 -0.29 -0.34", "O 162 (InGa2) 3.70 0.27 -0.12", "In 34 (5 O) 3.83 -0.22 -0.08", "Ga 60 (4 O) 3.83 0.01 0.11", "Ga 50 (4 O) 3.91 -0.43 -0.10", "O 178 (In3) 3.95 -0.35 -0.10", "Ga 57 (5 O, was 6 O) 3.99 -0.22 -0.06"]}, "initial-state_shifts_in_r²SCAN_of_the_cell's_107_O": {"mean_change_from_the_perfect_film_of_the_15_within_4_Å_eV": -0.08, "greatest_eV": {"here": 0.72, "at_the_same_sites_in_the_perfect_film": 0.81}, "number_over_+0.8_eV": {"here": 0, "at_the_same_sites_in_the_perfect_film": 1}}, "rough_addition_to_the_shifts_beside_the_defect_if_it_were_alone,_with_no_background_or_free_carriers,_as_a_point_charge_in_the_film's_calculated_static_permittivity_eV": -0.2, "mean_seconds_for_one_hole_on_16_vCPUs,_with_the_last_two_starting_from_r²SCAN's_orbitals": {"the start in PBEsol": 300, "r²SCAN": 558, "LAK": 570, "HSE06": 2916}, "run_times": ["r²SCAN ground state, with core levels and field gradients, in VASP, 2 runs (180 atoms): 501 to 636 s each on 16 vCPUs (AMD EPYC, Intel Xeon).", "single points with a core hole in r²SCAN, then LAK, then HSE06, in VASP, 4 runs (180 atoms): 3,529 to 5,506 s each on 16 vCPUs (AMD EPYC, Intel Xeon).", "LAK ground state, with core levels and field gradients, in VASP (180 atoms): 1,010 s on 16 vCPUs (AMD EPYC).", "HSE06 ground state, with core levels and field gradients, in VASP (180 atoms): 3,434 s on 16 vCPUs (AMD EPYC)."]}